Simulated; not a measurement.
{"formula": "RbLi2(BH4)3", "space_group": "P6_222", "property": "spin–orbit splittings at the band edges", "method": {"name": "r²SCAN with spin–orbit coupling", "program": "dft", "known_error": "In our tests on 11 semiconductors with no atom heavier than tellurium, r²SCAN's split-off energies were typically 5% under the measured ones (in Carrier and Wei, arXiv:cond-mat/0403409), while its gaps are usually too narrow, and its spin splittings have had only one test against measurement (Sakano et al., arXiv:1205.3005)."}, "notes": ["The bands, and so the gap, were made self-consistent with spin–orbit coupling, with no atom moved.", "The remaining notes are on the crystal's structure and ground state.", "The gap in r²SCAN is typically 20 to 30% too narrow, by our tests."], "values": {"r²SCAN_gap_without_the_coupling_eV": 6.93, "r²SCAN_gap_with_the_coupling_eV": 6.93, "valence_top_at": "Γ", "conduction_bottom_at": "Γ", "valence_spin_splitting_meV": 0, "valence_spin_splitting_coefficient_α_eV_Å": "under 0.05", "conduction_spin_splitting_meV": 0, "conduction_spin_splitting_coefficient_α_eV_Å": "under 0.05"}, "structure": {"cell": {"a": 7.314, "c": 11.61}, "sites": [["Rb", "3c", 0.5, 0, 0], ["Li", "6i", 0.1345, 0.269, 0], ["B", "3b", 0, 0, 0.5], ["B", "6f", 0.5, 0, 0.2946], ["H", "12k", 0.0395, 0.1524, 0.7739], ["H", "12k", 0.0769, 0.4226, 0.3091], ["H", "12k", 0.1403, 0.507, 0.9011]], "relaxed_in": "r²SCAN", "starting_structure": "a calculated one from the Materials Cloud three-dimensional crystals database, as copied in the data set Massive Atomic Diversity"}, "ground_state": {"method": "r²SCAN", "program": "dft", "energy_above_hull_meV_per_atom": 7, "magnetic_order": "none"}, "notes_on_the_results": {"notes": ["Without the coupling, neither edge is a threefold level that lies clear of the other bands, so no split-off energy is given.", "Spins at the valence edge: the band's two branches lie within 1 meV of each other. Near Γ they have no splitting that is linear in k, or one with a coefficient under 0.05 eV Å.", "Spins at the conduction edge: the band's two branches lie within 1 meV of each other. Near Γ they have no splitting that is linear in k, or one with a coefficient under 0.05 eV Å."]}, "run_times": {"this_property": ["r²SCAN+SOC single point with band energies (54 atoms, 32 k-points, with a search for the band edges over many further k-points): 1.9 min on 16 vCPUs (Intel Xeon)."]}}